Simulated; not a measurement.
{"formula": "CrPt6Zn", "space_group": "P4/mmm", "property": "Bader charges", "method": {"name": "r²SCAN, with Bader's analysis of the density", "program": "our DFT code", "known_error": "In our tests on over 100 crystals, our DFT code's and VASP's mean charges of an element differed by 0.01 e in the median, and by about 0.3 e at most, in perchlorates, where our DFT code's match a calculation with all the electrons."}, "notes": ["Sites are numbered by element in the order of the structure's list, and are given only where an element's atoms differ by 0.05 e or more.", "A Bader charge is not an oxidation state: in a salt it's usually smaller, and in an alloy it also counts how the atoms share the space.", "Our own script averages the atoms' charges, and gives any maximum of the density on a bond between two like atoms of a non-metal or metalloid to those atoms.", "Electrons between the atoms, as in an electride, count as an atom's unless the density has a maximum there.", "The values leave out spin–orbit coupling.", "The remaining notes are on the crystal's structure and ground state.", "r²SCAN can give a metal moments that are too large, or that the real one lacks, and can choose the wrong order."], "values": {"mean_charges_e": {"Cr": 1.21, "Pt": -0.33, "Zn": 0.79}, "charges_of_unlike_sites_e": {"Pt1": -0.38, "Pt2": -0.29, "Pt3": -0.33}, "mean_basin_volumes_Å3": {"Cr": 9.3, "Pt": 16.5, "Zn": 9.8}}, "structure": {"cell": {"a": 3.898, "c": 7.779}, "sites": [["Cr", "1a", 0, 0, 0], ["Pt", "1c", 0.5, 0.5, 0], ["Pt", "1d", 0.5, 0.5, 0.5], ["Pt", "4i", 0, 0.5, 0.2486], ["Zn", "1b", 0, 0, 0.5]], "relaxed_in": "r²SCAN", "starting_structure": "a calculated one from the Open Quantum Materials Database"}, "ground_state": {"method": "r²SCAN", "program": "our DFT code", "energy_above_hull_meV_per_atom": 0, "magnetic_order": "antiferromagnetic"}, "run_times": {"this_property": ["Our DFT code, r²SCAN single point with Bader charges (16 atoms, 392 k-points, spin-polarised): 37 s on 16 vCPUs (AMD EPYC)."]}}